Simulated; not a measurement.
{"formula": "Hf3Zr3Sn2", "space_group": "Pmmm", "property": "relaxed structure and formation energy", "method": {"name": "r²SCAN", "program": "dft", "known_error": "On alloys and other crystals with few anions or none in our tests, it missed measured formation enthalpies by 0.05 eV per atom and volumes by 1.5% on average. Its competing phases and elements may have used any of our builds. Put on one zero, their energies agreed within 0.13 meV per atom in nine of ten, but about one magnetic run in fifty ended in another state."}, "notes": ["A learned potential took the relaxation's first steps, and DFT finished it. No distortion of lower symmetry was looked for, except any that an order of spins or orbitals brings, so the crystal may be unstable against one.", "The values with spin–orbit coupling rest on a further run, with no atom moved. All the others leave it out.", "The hull is built from a list of measured and predicted phases of these elements, in the same method. Most of those were relaxed by a learned potential and then loosely by DFT, which in a few left the potential's cell as it was.", "In our tests the cohesive energies of 22 transition metals missed by 0.4 eV per atom on average, and a compound carries its elements' errors in proportion.", "The states at the Fermi level are averaged over about 0.1 eV.", "A label such as Hf1 counts that element's sites, in the structure's order.", "The formation energy is relative to hcp Hf, ω-Zr (lower in r²SCAN than its usual form) and grey Sn.", "Our list of phases has no other structure of this formula, so none was compared.", "r²SCAN puts grey tin, the reference for Sn, about 0.1 eV per atom too far below white tin, the metal (against the real difference in Mehl et al., arXiv:2010.07168). So a metal's formation energy can be about 0.1 eV too high for each Sn atom, as our fit to measured intermetallics also finds, with a wide scatter. That changes its energy above the hull only where elemental Sn is a competing phase."], "values": {"formation_energy_eV_per_atom": -0.326, "energy_above_hull_meV_per_atom": 85, "cohesive_energy_eV_per_atom": 5.66, "band_gap_eV": 0.0, "states_at_fermi_level_per_eV_per_atom": 0.83, "unenhanced_sommerfeld_coefficient_mJ_per_K2_per_mol_of_atoms": 1.96, "density_g_per_cm3": 9.91, "volume_Å3_per_atom": 21.92, "magnetic_order": "none", "formation_energy_with_spin_orbit_eV_per_atom": -0.327, "band_gap_with_spin_orbit_eV": 0.0, "states_at_fermi_level_with_spin_orbit_per_eV_per_atom": 0.82, "dimensions_of_bonding": 3, "is_polar": false, "nearest_neighbours_Å": {"Hf–Sn": 3.13, "Hf–Zr": 3.13, "Zr–Zr": 3.13}, "neighbours": {"Hf1": "4 Zr at 3.13 Å, 4 Sn at 3.14 Å and 4 Hf at 3.14 Å [cuboctahedron]", "Hf2": "4 Sn at 3.13 Å, 6 Zr (2 at 3.13, 2 at 3.15 and 2 at 3.16 Å) and 2 Hf at 3.14 Å [cuboctahedron]", "Zr1": "4 Zr at 3.13 Å, 4 Sn at 3.15 Å and 4 Hf at 3.16 Å [cuboctahedron]", "Zr2": "8 Hf at 3.13 Å and 4 Sn at 3.14 Å [cuboctahedron]", "Zr3": "4 Zr at 3.13 Å, 4 Hf at 3.15 Å and 4 Sn at 3.16 Å [cuboctahedron]", "Sn": "6 Hf (4 at 3.13 and 2 at 3.14 Å) and 6 Zr (2 at 3.14, 2 at 3.15 and 2 at 3.16 Å) [cuboctahedron]"}, "lowest_mixture_of_other_formulas": [{"formula": "Zr5Sn3", "space_group": "P6_3/mcm", "share_of_atoms": 0.533, "formation_energy_eV_per_atom": -0.633, "structure_is_from": "the Materials Project"}, {"formula": "Hf", "share_of_atoms": 0.333}, {"formula": "Hf5Zr5Sn6", "space_group": "Amm2", "share_of_atoms": 0.133, "formation_energy_eV_per_atom": -0.545, "structure_is_from": "Alexandria"}], "energy_above_that_mixture_meV_per_atom": 85}, "structure": {"cell": {"a": 4.412, "b": 4.436, "c": 8.96}, "sites": [["Hf", "1a", 0, 0, 0], ["Hf", "2r", 0, 0.5, 0.2483], ["Zr", "1c", 0, 0, 0.5], ["Zr", "1f", 0.5, 0.5, 0], ["Zr", "1h", 0.5, 0.5, 0.5], ["Sn", "2s", 0.5, 0, 0.2486]], "relaxed_in": "r²SCAN", "before_relaxation": {"source": "a calculated one from the Alexandria database", "space_group": "Pmmm", "cell": {"a": 4.447, "b": 4.451, "c": 8.901}, "sites": [["Hf", "1a", 0, 0, 0], ["Hf", "2r", 0, 0.5, 0.2485], ["Zr", "1c", 0, 0, 0.5], ["Zr", "1f", 0.5, 0.5, 0], ["Zr", "1h", 0.5, 0.5, 0.5], ["Sn", "2s", 0.5, 0, 0.2489]]}}, "notes_on_the_results": {"notes": ["No lower state came from starting with parallel or opposed spins."]}, "run_times": {"relaxation_and_ground_state": ["The learned potential PET-MAD, first guess at the structure, which DFT may not use (8 atoms): 13 s on 4 vCPUs (Intel Xeon).", "r²SCAN single point, 10 runs (8 atoms): from 9 s (180 k-points, light settings) to 28 s (512 k-points) on 4 vCPUs (AMD EPYC), summing to 2.6 min.", "r²SCAN single point, 2 runs (16 atoms, 108 k-points, spin-polarised, light settings): 21 s each on 16 vCPUs (AMD EPYC).", "r²SCAN relaxation, 2 runs (8 atoms): 9 s (216 k-points, 6 steps) and 13 s (512 k-points, 5 steps) on 16 vCPUs (AMD EPYC).", "r²SCAN single point with band energies (8 atoms, 280 k-points, bands at 246 k-points): 10 s on 16 vCPUs (Intel Xeon).", "r²SCAN single point with density of states (8 atoms, 120 k-points, 960-point k-mesh for the density of states): 8 s on 16 vCPUs (AMD EPYC).", "r²SCAN+SOC single point with density of states (8 atoms, 120 k-points, 960-point k-mesh for the density of states): 37 s on 16 vCPUs (Intel Xeon).", "Together these used 43 vCPU-minutes."]}}